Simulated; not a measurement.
{"formula": "Zr4MoPt", "space_group": "F-43m", "property": "relaxed structure and formation energy", "method": {"name": "r²SCAN", "program": "dft", "known_error": "On alloys and other crystals with few anions or none in our tests, it missed measured formation enthalpies by 0.05 eV per atom and volumes by 1.5% on average. Its competing phases and elements may have used any of our builds. Put on one zero, their energies agreed within 0.13 meV per atom in nine of ten, but about one magnetic run in fifty ended in another state."}, "notes": ["A learned potential took the relaxation's first steps, and DFT finished it. No distortion of lower symmetry was looked for, except any that an order of spins or orbitals brings, so the crystal may be unstable against one.", "The values with spin–orbit coupling rest on a further run, with no atom moved. All the others leave it out.", "The hull is built from a list of measured and predicted phases of these elements, in the same method. Most of those were relaxed by a learned potential and then loosely by DFT, which in a few left the potential's cell as it was.", "In our tests the cohesive energies of 22 transition metals missed by 0.4 eV per atom on average, and a compound carries its elements' errors in proportion.", "The states at the Fermi level are averaged over about 0.1 eV.", "A label such as Zr1 counts that element's sites, in the structure's order.", "The formation energy is relative to ω-Zr (lower in r²SCAN than its usual form), bcc Mo and fcc Pt.", "Our list of phases has no other structure of this formula, so none was compared."], "values": {"formation_energy_eV_per_atom": -0.432, "energy_above_hull_meV_per_atom": 21, "cohesive_energy_eV_per_atom": 6.11, "band_gap_eV": 0.0, "states_at_fermi_level_per_eV_per_atom": 0.71, "unenhanced_sommerfeld_coefficient_mJ_per_K2_per_mol_of_atoms": 1.68, "density_g_per_cm3": 8.53, "volume_Å3_per_atom": 21.27, "magnetic_order": "none", "formation_energy_with_spin_orbit_eV_per_atom": -0.434, "band_gap_with_spin_orbit_eV": 0.0, "states_at_fermi_level_with_spin_orbit_per_eV_per_atom": 0.73, "dimensions_of_bonding": 3, "is_polar": false, "nearest_neighbours_Å": {"Zr–Pt": 2.69, "Zr–Mo": 2.97}, "neighbours": {"Zr1": "3 Pt at 2.73 Å, 3 Mo at 3.09 Å and 6 Zr (3 at 3.15 and 3 at 3.29 Å) [distorted icosahedron]", "Zr2": "2 Mo at 3.00 Å, 10 Zr (4 at 3.27, 2 at 3.29 and 4 at 3.32 Å) and 2 Pt at 3.29 Å", "Zr3": "2 Pt at 2.69 Å (139° apart), 2 Mo at 2.97 Å and 6 Zr (2 at 3.15 and 4 at 3.32 Å)", "Mo": "9 Zr (3 at 2.97, 3 at 3.00 and 3 at 3.09 Å) and 3 Mo at 2.98 Å [icosahedron]", "Pt": "9 Zr (3 at 2.69, 3 at 2.73 and 3 at 3.29 Å)"}, "shortest_distances_of_other_pairs_Å": {"Pt–Pt": 3.93}, "lowest_mixture_of_other_formulas": [{"formula": "Zr3Pt", "space_group": "I-42m", "share_of_atoms": 0.667, "formation_energy_eV_per_atom": -0.63, "structure_is_from": "our own calculations"}, {"formula": "ZrMo2", "space_group": "Fd-3m", "share_of_atoms": 0.25, "formation_energy_eV_per_atom": -0.13, "structure_is_from": "the Materials Project"}, {"formula": "Zr", "share_of_atoms": 0.083}], "energy_above_that_mixture_meV_per_atom": 21}, "structure": {"cell": {"a": 12.687}, "sites": [["Zr", "16e", 0.1058, 0.1058, 0.1058], ["Zr", "24f", 0.3175, 0, 0], ["Zr", "24g", 0.536, 0.25, 0.25], ["Mo", "16e", 0.3332, 0.3332, 0.3332], ["Pt", "16e", 0.8904, 0.8904, 0.8904]], "relaxed_in": "r²SCAN", "before_relaxation": {"source": "a guess, made by putting other elements into another crystal's structure, and relaxing or resizing it with learned potentials", "space_group": "F-43m", "cell": {"a": 12.67}, "sites": [["Zr", "16e", 0.1114, 0.1114, 0.1114], ["Zr", "24f", 0.3169, 0, 0], ["Zr", "24g", 0.5409, 0.25, 0.25], ["Mo", "16e", 0.3319, 0.3319, 0.3319], ["Pt", "16e", 0.894, 0.894, 0.894]]}}, "notes_on_the_results": {"notes": ["No lower state came from starting with parallel spins."]}, "run_times": {"relaxation_and_ground_state": ["The learned potential PET-MAD, first guess at the structure, which DFT may not use (24 atoms): 5 s on 4 vCPUs (AMD EPYC).", "r²SCAN single point, 4 runs (24 atoms): from 42 s (4×4×4 k-mesh, light settings) to 73 s (3×3×3 k-mesh, spin-polarised) on 4 vCPUs (Intel Xeon), summing to 4.0 min.", "r²SCAN single point (24 atoms, 6×6×6 k-mesh): 38 s on 16 vCPUs (Intel Xeon).", "r²SCAN relaxation (24 atoms, 5×5×5 k-mesh, 6 steps): 36 s on 16 vCPUs (Intel Xeon).", "r²SCAN single point with band energies (24 atoms, 5×5×5 k-mesh, bands at 32 k-points): 26 s on 16 vCPUs (Intel Xeon).", "r²SCAN single point with density of states (24 atoms, 4×4×4 k-mesh, 8×8×8 k-mesh for the density of states): 32 s on 16 vCPUs (Intel Xeon).", "r²SCAN+SOC single point with density of states (24 atoms, 4×4×4 k-mesh, 8×8×8 k-mesh for the density of states): 77 s on 16 vCPUs (Intel Xeon).", "Together these used 72 vCPU-minutes."]}}